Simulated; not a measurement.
{"formula": "Ba2SnAsP", "space_group": "P2_1/m", "property": "Mössbauer parameters", "of": {"nucleus": "119Sn"}, "method": {"name": "r²SCAN+rVV10", "program": "dft", "known_error": "In our tests its isomer shifts missed 27 measured ones by 0.12 mm/s on average, and its splittings were typically a quarter off, and too large for tin(II)."}, "notes": ["The parameters are for atoms at rest. Velocities are for the γ ray of 23.87 keV. The splitting has the sign of eQVzz, for the excited level's tabulated quadrupole moment Q of −132 mb (Stone, IAEA, INDC(NDS)-0833, 2021).", "The isomer shift is against CaSnO₃ or SnO₂, from the density at the nucleus by a straight line that is fitted to the measured shifts of 27 sites. How well it ranks similar crystals hasn't been tested.", "Spin–orbit coupling is left out, which can move the gradients at and beside Sn. In our tests it moved some heavy elements' by next to nothing, and Bi's in Bi₂Se₃ by over half."], "caution": "The crystal's structure or ground state is in some doubt; see the notes after the results.", "values": {"sites": {"Sn": {"isomer_shift_mm_per_s": 2.3, "quadrupole_splitting_mm_per_s": 1.26, "Vzz_1e21_V_per_m2": -14.8, "asymmetry": 0.4, "Vzz_axis": "at 56° to its shortest bond (to As)"}}}, "structure": {"cell": {"a": 8.172, "b": 4.333, "c": 9.141, "beta": 89.96}, "sites": [["Ba", "2e", 0.2142, 0.25, 0.4702], ["Ba", "2e", 0.2402, 0.25, 0.9947], ["Sn", "2e", 0.5792, 0.25, 0.3086], ["As", "2e", 0.8973, 0.25, 0.2513], ["P", "2e", 0.5718, 0.25, 0.8017]], "relaxed_in": "r²SCAN+rVV10", "starting_structure": "a calculated one from the Alexandria database"}, "ground_state": {"method": "r²SCAN+rVV10", "program": "dft", "energy_above_hull_meV_per_atom": 92, "magnetic_order": "none"}, "notes_on_the_results": {"notes": ["By Löwdin's projections, Sn's valence shell holds 1.39 s and 2.37 p electrons, of which the p orbital along the axis of Vzz holds 0.92 electrons, and the two across it 0.72 each on average. These counts move charge from anions to cations, so they compare only between sites with like neighbours, and to about 0.03 electron. In our tests an imbalance of under 0.2 electron followed the gradient poorly. In a few test crystals an s electron was worth about +3.6 mm/s of shift, and a p electron −0.4.", "The remaining notes are on the crystal's structure and ground state.", "The crystal's relaxation moved far from the starting structure.", "In r²SCAN+rVV10, a gap as narrow as this crystal's is often half the real one, or less."]}, "run_times": {"this_property": ["r²SCAN+rVV10 single point with electric field gradients (10 atoms, 126 k-points): 10 s on 16 vCPUs (AMD EPYC).", "r²SCAN+rVV10 single point (10 atoms, 126 k-points): 12 s on 16 vCPUs (AMD EPYC).", "Together these used 5.9 vCPU-minutes."]}}